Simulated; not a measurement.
{"formula": "ZrNiGa2", "space_group": "I4mm", "property": "Bader charges", "method": {"name": "r²SCAN, with Bader's analysis of the density", "program": "our DFT code", "known_error": "In our tests on over 100 crystals, our DFT code's and VASP's mean charges of an element differed by 0.01 e in the median, and by about 0.3 e at most, in perchlorates, where our DFT code's match a calculation with all the electrons."}, "notes": ["Sites are numbered by element in the order of the structure's list, and are given only where an element's atoms differ by 0.05 e or more.", "A Bader charge is not an oxidation state: in a salt it's usually smaller, and in an alloy it also counts how the atoms share the space.", "Our own script averages the atoms' charges, and gives any maximum of the density on a bond between two like atoms of a non-metal or metalloid to those atoms.", "Electrons between the atoms, as in an electride, count as an atom's unless the density has a maximum there.", "The remaining notes are on the crystal's structure and ground state.", "A real form can lie above another if it is made at high pressure or temperature. DFT can also misrank two forms, as r²SCAN puts rutile above anatase, and hcp Co above bcc."], "caution": "The crystal's structure or ground state is in some doubt; see the notes after the results.", "structure": {"cell": {"a": 12.297, "c": 8.072}, "sites": [["Zr", "2a", 0, 0, 0], ["Zr", "2a", 0, 0, 0.438], ["Zr", "8c", 0.2033, 0.2033, 0.569], ["Zr", "8d", 0.2864, 0, 0.0604], ["Ni", "4b", 0, 0.5, 0.3314], ["Ni", "8c", 0.1626, 0.1626, 0.9039], ["Ni", "8d", 0.2175, 0, 0.4162], ["Ga", "8c", 0.1343, 0.1343, 0.2215], ["Ga", "8d", 0.1586, 0, 0.728], ["Ga", "8d", 0.3824, 0, 0.5799], ["Ga", "16e", 0.1407, 0.3522, 0.3171]], "relaxed_in": "r²SCAN", "starting_structure": "a calculated one from the Materials Project"}, "values": {"mean_charges_e": {"Zr": 1.48, "Ni": -0.84, "Ga": -0.32}, "charges_of_unlike_sites_e": {"Zr1": 1.44, "Zr2": 1.51, "Zr3": 1.52, "Zr4": 1.46, "Ni1": -0.56, "Ni2": -0.94, "Ni3": -0.87, "Ga1": -0.47, "Ga2": -0.29, "Ga3": 0.04, "Ga4": -0.45}, "mean_basin_volumes_Å3": {"Zr": 14.2, "Ni": 14.7, "Ga": 16.0}}, "ground_state": {"method": "r²SCAN", "program": "our DFT code", "energy_above_hull_meV_per_atom": 13, "magnetic_order": "none"}, "notes_on_the_results": {"notes": ["The remaining notes are on the crystal's structure and ground state.", "The crystal lies 13 meV per atom above another structure of this formula, one from Alexandria in space group Cmcm."]}, "run_times": {"this_property": ["Our DFT code, r²SCAN single point with Bader charges (40 atoms, 160 k-points): 1.8 min on 16 vCPUs (AMD EPYC)."]}}